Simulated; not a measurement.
{"formula": "ScAg3Au12", "space_group": "P4/mmm", "property": "orbital make-up of the electronic states", "method": {"name": "r²SCAN, with Löwdin's projections of the states", "program": "our DFT code", "known_error": "In our tests on 61 crystals, our DFT code and VASP agreed within 0.05 eV on a centre and 1 point on a share nine times in ten, but another choice of orbitals often changes a share by 10 to 60% of itself, and typically moves a centre by 0.1 eV, or by 0.3 for an early metal's d and 0.7 for a metal's p."}, "notes": ["Our DFT code projects the states on free atoms' orbitals, made orthogonal by Löwdin's method, and our own script averages over energy, so counts and shares are approximate.", "A shell's centre is the mean energy of the middle 80% of its filled states, over all its element's atoms, and its marks are the means around their 10% and 90% points. Its count includes its share of the bonds, so a formally empty shell has one too.", "Energies are from the Fermi level, and states are counted down to −12 eV, or −17 for Sc 3d. A shell may have gaps between its marks, so its centre is a mean and needn't be a level. Weight in a distant band can pull a mark far out, and the centre too.", "Densities of states are of both spins, and are converged to about 5%, except beside narrow peaks and in dips. Those at the Fermi level are averaged over about 0.1 eV, so beside a steep edge they take in its tail.", "The d shell of Sc is wide enough to take in part of the neighbours' states, so its weight in the filled states and at the Fermi level can be too high.", "These states are calculated without spin–orbit coupling, which would split Au 5d."], "caution": "Some of these results are doubtful; see the notes after them.", "structure": {"cell": {"a": 4.146, "c": 16.365}, "sites": [["Sc", "1a", 0, 0, 0], ["Ag", "1b", 0, 0, 0.5], ["Ag", "2g", 0, 0, 0.2519], ["Au", "1c", 0.5, 0.5, 0], ["Au", "1d", 0.5, 0.5, 0.5], ["Au", "2h", 0.5, 0.5, 0.251], ["Au", "4i", 0, 0.5, 0.1246], ["Au", "4i", 0, 0.5, 0.3757]], "relaxed_in": "r²SCAN", "starting_structure": "a calculated one from the Alexandria database"}, "values": {"filled_shells": {"Sc 3d": {"electrons_per_atom": 1.9, "centre_eV": -3.31, "lower_mark_eV": -6.6, "upper_mark_eV": -0.3}, "Ag 4d": {"electrons_per_atom": 9.9, "centre_eV": -4.56, "lower_mark_eV": -6.3, "upper_mark_eV": -2.8}, "Au 5d": {"electrons_per_atom": 9.7, "centre_eV": -4.5, "lower_mark_eV": -6.4, "upper_mark_eV": -2.6}}, "states_at_the_fermi_level_per_eV_per_atom": 0.34, "mean_states_per_eV_per_atom_in_ranges_from_the_fermi_level": {"−1.5 to 0 eV": 0.28, "−0.3 to 0 eV": 0.36, "0 to 0.3 eV": 0.35, "0 to 1.5 eV": 0.4}, "shares_at_the_fermi_level_percent": {"Au 5d": 25, "Sc 3d": 16, "Ag 4d": 1, "the rest": 58}, "states_at_the_fermi_level_per_eV_per_atom_of_its_element": {"Sc 3d": 0.85, "Ag 4d": 0.025, "Au 5d": 0.11}}, "ground_state": {"method": "r²SCAN", "program": "our DFT code", "energy_above_hull_meV_per_atom": 33, "magnetic_order": "none"}, "notes_on_the_results": {"notes": ["Within 1.5 eV of the Fermi level the density of states, per eV and atom and averaged over about 0.1 eV, is highest (0.52) at +1.15 eV. Within 1.5 eV of the Fermi level it is lowest (0.19) at −0.65 eV.", "The rest of the states lies in shells that aren't named, such as most elements' outer s, or in no orbital, as between the atoms. At the Fermi level it is so large that the named shells are a poor description. Most metals' empty p shells aren't projected on, so their neighbours' counts and shares take in part of that weight."]}, "run_times": {"this_property": ["Our DFT code, r²SCAN single point with density of states (16 atoms, 243 k-points, 1,024-point k-mesh for the density of states): 67 s on 16 vCPUs (Intel Xeon)."]}}